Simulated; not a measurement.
{"formula": "C12H18O5", "space_group": "P-1", "property": "orbital make-up of the electronic states", "method": {"name": "r²SCAN+rVV10, with Löwdin's projections of the states", "program": "our DFT code", "known_error": "In our tests on 61 crystals, our DFT code and VASP agreed within 0.05 eV on a centre and 1 point on a share nine times in ten, but another choice of orbitals often changes a share by 10 to 60% of itself, and typically moves a centre by 0.1 eV, or by 0.3 for an early metal's d and 0.7 for a metal's p."}, "notes": ["Our DFT code projects the states on free atoms' orbitals, made orthogonal by Löwdin's method, and our own script averages over energy, so counts and shares are approximate.", "A shell's centre is the mean energy of the middle 80% of its filled states, over all its element's atoms, and its marks are the means around their 10% and 90% points. Its count includes its share of the bonds, so a formally empty shell has one too.", "What a shell has below the lowest energy that is counted, as in the 2s bands of N, O and F, is left out, so its count can be short.", "Energies are from the valence-band top, and states are counted down to −12 eV. A shell may have gaps between its marks, so its centre is a mean and needn't be a level. Weight in a distant band can pull a mark far out, and the centre too.", "The shares of the highest filled and the lowest empty state are means over any states that are degenerate with them. Those within 0.3 eV can differ, since a flatter band nearby can outweigh that state.", "The rest of the states lies in shells that aren't named, such as most elements' outer s, or in no orbital, as between the atoms.", "The remaining notes are on the crystal's structure and ground state.", "In a crystal of molecules, the gap in r²SCAN+rVV10 was typically 35 to 45% narrower than by G₀W₀ in our tests."], "values": {"filled_shells": {"C 2p": {"electrons_per_atom": 2.8, "centre_eV": -4.33, "lower_mark_eV": -8.6, "upper_mark_eV": -1.3}, "H 1s": {"electrons_per_atom": 0.7, "centre_eV": -4.59, "lower_mark_eV": -9.7, "upper_mark_eV": -1.3}, "O 2p": {"electrons_per_atom": 4.4, "centre_eV": -3.9, "lower_mark_eV": -8.5, "upper_mark_eV": -0.6}}, "shares_within_0.3_eV_of_the_valence_band_top_percent": {"O 2p": 65, "C 2p": 24, "H 1s": 8, "the rest": 3}, "shares_within_0.3_eV_of_the_conduction_band_bottom_percent": {"C 2p": 75, "O 2p": 19, "H 1s": 1, "the rest": 5}, "shares_of_the_highest_filled_state_percent": {"O 2p": 61, "C 2p": 29, "H 1s": 8, "the rest": 3}, "shares_of_the_lowest_empty_state_percent": {"C 2p": 74, "O 2p": 18, "H 1s": 2, "the rest": 7}}, "structure": {"cell": {"a": 5.937, "b": 6.173, "c": 16.608, "alpha": 91.59, "beta": 89.55, "gamma": 114.73}, "sites": [["C", "2i", 0.0057, 0.2487, 0.0711], ["C", "2i", 0.0121, 0.4427, 0.1264], ["C", "2i", 0.172, 0.4866, 0.8726], ["C", "2i", 0.1739, 0.7591, 0.5519], ["C", "2i", 0.1975, 0.0172, 0.6776], ["C", "2i", 0.2237, 0.0066, 0.5861], ["C", "2i", 0.2399, 0.5583, 0.1775], ["C", "2i", 0.3142, 0.6327, 0.5937], ["C", "2i", 0.4249, 0.7877, 0.1411], ["C", "2i", 0.4326, 0.0695, 0.7256], ["C", "2i", 0.4386, 0.2052, 0.3663], ["C", "2i", 0.4649, 0.119, 0.281], ["H", "2i", -0.0253, 0.6463, 0.5553], ["H", "2i", 0.0576, 0.848, 0.6992], ["H", "2i", 0.0936, 0.0666, 0.5588], ["H", "2i", 0.1372, 0.1564, 0.6954], ["H", "2i", 0.1665, 0.3406, 0.8336], ["H", "2i", 0.1835, 0.9831, 0.0087], ["H", "2i", 0.1953, 0.5162, 0.6398], ["H", "2i", 0.2181, 0.7733, 0.4876], ["H", "2i", 0.3345, 0.577, 0.9104], ["H", "2i", 0.2852, 0.049, 0.2505], ["H", "2i", 0.326, 0.4349, 0.1864], ["H", "2i", 0.3281, 0.3081, 0.3614], ["H", "2i", 0.3465, 0.5143, 0.5495], ["H", "2i", 0.332, 0.0532, 0.4038], ["H", "2i", 0.3325, 0.9051, 0.1301], ["H", "2i", 0.408, 0.136, 0.5687], ["H", "2i", 0.4092, 0.7283, 0.7529], ["H", "2i", 0.495, 0.7504, 0.0839], ["O", "2i", 0.1688, 0.6187, 0.2548], ["O", "2i", 0.183, 0.193, 0.066], ["O", "2i", 0.1959, 0.8538, 0.9727], ["O", "2i", 0.3679, 0.0999, 0.8069], ["O", "2i", 0.3953, 0.705, 0.3032]], "relaxed_in": "r²SCAN+rVV10", "starting_structure": "a measured one from the Crystallography Open Database"}, "ground_state": {"method": "r²SCAN+rVV10", "program": "our DFT code", "energy_above_hull_meV_per_atom": 247, "magnetic_order": "none"}, "notes_on_the_results": {"notes": ["The remaining notes are on the crystal's structure and ground state.", "Its volume ends 6% smaller than in the measured structure from which it began. The calculation leaves out thermal and zero-point expansion."]}, "run_times": {"this_property": ["Our DFT code, r²SCAN+rVV10 single point with density of states (70 atoms, 75 k-points, 440-point k-mesh for the density of states): 2.9 min on 16 vCPUs (AMD EPYC)."]}}